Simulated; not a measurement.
{"formula": "TlCaSeI", "space_group": "R3m", "property": "refractive index and optical absorption", "method": {"name": "r²SCAN+rVV10 by independent particles, moved to HSE06's gap, without excitons, local fields, phonons or spin–orbit coupling", "program": "dft", "known_error": "In our tests on 54 crystals with direct gaps over 1.2 eV, it missed the refractive index measured below the gap by 3% on average, while Abbe numbers were about a quarter too high, and absorption near the edge was often only half the measured."}, "notes": ["Local fields would lower the index and the absorption most for light polarised perpendicular to its layers. In our tests on four layered semiconductors, that index less the one within the layers was 0.2 to 0.6 too high, so a large birefringence may be half the real one, and a small one many times too small or of the wrong sign. If p, d or f levels of Tl and I form a band edge, spin–orbit coupling mixes them, which can shrink the spread between polarisations.", "The onsets share the error of HSE06's gap. In our tests on ten halides of Tl or Pb, HSE06 without spin–orbit coupling missed the measured gap by 0.3 eV on average, either way.", "In our tests on five halides of Tl or Pb, HSE06's gap with the coupling was 0.4 to 1.0 eV narrower than the measured one.", "Coordinates of k are in the reciprocal axes of the conventional cell.", "The remaining notes are on the crystal's structure and ground state.", "Without spin–orbit coupling, the gap in r²SCAN+rVV10 of a halide of Tl or Pb is typically about 10% too narrow.", "With spin–orbit coupling a gap in r²SCAN+rVV10 is usually too narrow, so it needn't be nearer the real one than the gap without."], "caution": "Some of these results are doubtful; see the notes after them.", "values": {"refractive_index_at_long_wavelengths": 2.35, "electronic_permittivity": 5.53, "refractive_index_at_589_nm": 2.51, "refractive_index_at_589_nm_by_polarisation": {"across c": 2.48, "along c": 2.57}, "birefringence_at_long_wavelengths": 0.072, "birefringence_at_589_nm": 0.089, "abbe_number": 11, "onset_of_direct_absorption_at_1_per_μm_eV": 3.38, "onset_above_band_gap_eV": 0.62, "onset_of_direct_absorption_at_10_per_μm_eV": 3.73, "direct_absorption_at_589_nm_per_μm": 0, "efficiency_of_an_ideal_solar_cell_0.5_μm_thick_by_direct_absorption_percent": 1.8}, "structure": {"cell": {"a": 4.319, "c": 24.822}, "sites": [["Tl", "3a", 0, 0, 0], ["Ca", "3a", 0, 0, 0.1965], ["Se", "3a", 0, 0, 0.5898], ["I", "3a", 0, 0, 0.783]], "relaxed_in": "r²SCAN+rVV10", "starting_structure": "a calculated one from the Alexandria database"}, "ground_state": {"method": "r²SCAN+rVV10", "program": "dft", "energy_above_hull_meV_per_atom": 79, "magnetic_order": "none"}, "notes_on_the_results": {"notes": ["Every transition is moved up by 0.22 eV, which makes the least direct gap 3.11 eV, as in HSE06. The band gap in HSE06 is 2.76 eV, and without phonons nothing is absorbed between the two.", "The transition across r²SCAN+rVV10's least direct gap, at the zone-boundary point k = (0, 0, 1.5), is allowed: its Kane energy 2|p|²/m is 2.69 eV, as a mean over polarisations (0.00 across c and 8.1 along c).", "Some polarisation reaches 1 per μm at 3.14 eV, and at 3.69 eV all of them do, a spread of 0.54 eV. By axis, it is first reached at 3.69 eV across c and 3.14 eV along c.", "Up to 10 eV, the mean ε₂, smoothed by 0.1 eV, has peaks of 5.8 at 3.9 eV, 10 at 4.6 eV, 12 at 5.7 eV and 4.8 at 8.0 eV.", "Sunlight (AM1.5G) offers 3.4 mA/cm² above the band gap of 2.76 eV, of which a film 500 nm thick on a mirror, with no reflection at its front, absorbs 0.8 by direct transitions. With only the radiative loss of a perfect absorber with that gap, a film's efficiency would be 1.8%. With so indirect a gap a real film also absorbs with a phonon's help, as silicon does, and could be far more efficient.", "Spin–orbit coupling, which is left out, narrows the least direct gap by 0.24 eV, and may move the onsets by as much."]}, "run_times": {"this_property": ["HSE06 single point with band energies (4 atoms, 81 k-points, bands at 4 k-points): 20 s on 16 vCPUs (Intel Xeon).", "r²SCAN+rVV10 single point with independent-particle optics (4 atoms, 196 k-points, 57 bands, k·p interpolation between the k-points): 33 s on 4 vCPUs (Intel Xeon).", "r²SCAN+rVV10 single point with independent-particle optics (4 atoms, 196 k-points, 1 k-point for the optics, 16 empty bands): 24 s on 4 vCPUs (Intel Xeon).", "Together these used 9.1 vCPU-minutes."]}}